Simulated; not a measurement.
{"series": "Capture at the levels of Sr_Hf–Li_i in monoclinic HfO₂", "what_changes": "the charge", "about": "These values are gathered from the members' own records, and the series may have further members that aren't given here. A pair of members is compared in the methods that have both. The methods disagree on it if two put it in opposite orders, each by more than any stated margin, and it's otherwise too close to tell if one is within that margin. Signs are counted likewise. A percentage is null where the mean size is within the margin. Agreement between methods doesn't show that they're right.", "quantities": [{"quantity": "the level above the valence band, in eV", "methods_and_checks": ["DFT, in supercells of 120 to 224 sites, with the screened hybrid HSE06, r²SCAN with 1/ε∞ of exact exchange (DD-r²SCAN), the middle-range hybrid HISS and plain r²SCAN. Each has its own band edges and its own curves, along the line between the two charges' minima. A small v is a vacancy. HSE06's levels passed their lab check, missing 55 measured ones, mostly in Si, Ge and GaN, by 0.13 eV on average (10% of the gap), while HISS's and r²SCAN's failed it. HSE06's differences within a host missed by 0.14 eV, nearly their own mean size, its only three in oxides were about 0.4 eV too shallow, and no gate oxide or silicon nitride was checked."], "members": [{"member": "(+2/+1)", "note": "Its own record has further notes.", "HSE06": 0.32, "DD-r²SCAN": 0.8, "HISS": 0.85}, {"member": "(+1/0)", "note": "0 is never the stable charge. Its own record has further notes.", "HSE06": 1.32, "DD-r²SCAN": 1.57, "HISS": 1.87, "r²SCAN": 0.32}, {"member": "(0/-1)", "note": "0 is never the stable charge. Its own record has further notes.", "HSE06": 0.98, "DD-r²SCAN": 1.43, "HISS": 1.41, "r²SCAN": 0.33}], "agreement": {"margin": 0.03, "all methods": {"on_each_member's_sign": {"agree": 3, "disagree": 0}, "on_each_pair's_order": {"disagree": 0}}, "DD-r²SCAN against HSE06": {"on_each_member's_sign": {"agree": 3, "disagree": 0}, "on_each_pair's_order": {"agree": 3, "disagree": 0}, "mean_difference": 0.393, "mean_absolute_difference_as_percent_of_the_mean_size": 45.0, "mean_absolute_difference_in_changes_between_members_as_percent_of_their_mean_size": 23.0}, "HISS against HSE06": {"on_each_member's_sign": {"agree": 3, "disagree": 0}, "on_each_pair's_order": {"agree": 3, "disagree": 0}, "mean_difference": 0.503, "mean_absolute_difference_as_percent_of_the_mean_size": 57.6, "mean_absolute_difference_in_changes_between_members_as_percent_of_their_mean_size": 12.0}, "r²SCAN against HSE06": {"on_each_member's_sign": {"disagree": 0}, "on_each_pair's_order": {"agree": 0, "disagree": 0}, "mean_difference": -0.825, "mean_absolute_difference_as_percent_of_the_mean_size": 71.7, "mean_absolute_difference_in_changes_between_members_as_percent_of_their_mean_size": 102.9}}}, {"quantity": "the mean of the two charges' relaxation energies, in eV", "methods_and_checks": ["DFT, in supercells of 120 to 224 sites, with the screened hybrid HSE06, r²SCAN with 1/ε∞ of exact exchange (DD-r²SCAN), the middle-range hybrid HISS and plain r²SCAN. Each has its own band edges and its own curves, along the line between the two charges' minima. A small v is a vacancy. These missed their lab check: 20 in HSE06, mostly in GaN, were too large by 0.17 eV on average (53% of their mean), as an offset and not a factor, though changes within a host were good to 28%."], "members": [{"member": "(+2/+1)", "note": "Its own record has further notes. HSE06's and DD-r²SCAN's rest on an extended curve.", "DD-r²SCAN": 1.32, "HISS": 1.43}, {"member": "(+1/0)", "note": "0 is never the stable charge. Its own record has further notes. In HSE06, DD-r²SCAN, HISS and r²SCAN the relaxation energy of Sr_Hf–Li_i(+1) is from a calculated point that the curves leave out, where the carrier has partly spread.", "HSE06": 3.32, "DD-r²SCAN": 3.5, "HISS": 3.82}, {"member": "(0/-1)", "note": "0 is never the stable charge. Its own record has further notes. HSE06's, DD-r²SCAN's and r²SCAN's rest on an extended curve.", "HSE06": 1.49, "DD-r²SCAN": 1.56, "HISS": 1.63, "r²SCAN": 1.23}]}, {"quantity": "the classical barrier to capturing an electron, in eV, where the level is in the gap and the curves give one under 2.5", "methods_and_checks": ["DFT, in supercells of 120 to 224 sites, with the screened hybrid HSE06, r²SCAN with 1/ε∞ of exact exchange (DD-r²SCAN), the middle-range hybrid HISS and plain r²SCAN. Each has its own band edges and its own curves, along the line between the two charges' minima. A small v is a vacancy. These missed their lab check: half of 16 in HSE06 were 0.12 to 2.3 eV where the measured activation energy is under 0.09, so a high one doesn't show that the real capture is slow."], "members": [{"member": "(+2/+1)", "note": "Its own record has further notes. HSE06's is over 2.5."}, {"member": "(+1/0)", "note": "0 is never the stable charge. Its own record has further notes. HSE06's, DD-r²SCAN's, HISS's and r²SCAN's rest on an extended curve.", "HSE06": 0.0, "DD-r²SCAN": 0.0, "HISS": 0.01, "r²SCAN": 0.0}, {"member": "(0/-1)", "note": "0 is never the stable charge. Its own record has further notes."}]}, {"quantity": "the classical barrier to capturing a hole, in eV, where the level is in the gap and the curves give one under 2.5", "methods_and_checks": ["DFT, in supercells of 120 to 224 sites, with the screened hybrid HSE06, r²SCAN with 1/ε∞ of exact exchange (DD-r²SCAN), the middle-range hybrid HISS and plain r²SCAN. Each has its own band edges and its own curves, along the line between the two charges' minima. A small v is a vacancy. These missed their lab check: half of 16 in HSE06 were 0.12 to 2.3 eV where the measured activation energy is under 0.09, so a high one doesn't show that the real capture is slow."], "members": [{"member": "(+2/+1)", "note": "Its own record has further notes. HSE06's, DD-r²SCAN's and HISS's rest on an extended curve.", "DD-r²SCAN": 0.04, "HISS": 0.06}, {"member": "(+1/0)", "note": "0 is never the stable charge. Its own record has further notes. DD-r²SCAN's rests on an extended curve."}, {"member": "(0/-1)", "note": "0 is never the stable charge. Its own record has further notes. HSE06's, DD-r²SCAN's and r²SCAN's rest on an extended curve.", "HSE06": 0.03, "DD-r²SCAN": 0.0, "HISS": 0.0}]}]}